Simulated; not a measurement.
{"reaction": "InH2(NEt2) → InH2 + NEt2", "what": "Loss of NEt2 from (diethylamido)dihydridoindium as a radical, in the gas", "ligands": {"NEt2": "diethylamido"}, "about": "Each species is calculated as one uncharged molecule in vacuum, in its lowest form found, whatever its form in a real solid, liquid or vapour. Molecules are chosen to fill series, and some have never been made.", "series": ["Loss of NEt2 from MH2(NEt2) as a radical, in the gas", "Loss of X from InH2X as a radical, in the gas", "Loss of NEt2 from In(NEt2)Z2 as a radical, in the gas"], "method": {"program": "The DFT code, in Gaussian basis sets, with all electrons and scalar relativity (X2C).", "structures": "Shapes, conformers and spins were searched with the learned potential OrbMol-v2. The lowest few of each spin were then relaxed in PBE0-D3(BJ), which also gave the harmonic vibrations. That used x2c-TZVPPall on C and H, and the energies' basis on other atoms.", "energies": "Single points on those structures, each with a search for lower electronic states, in x2c-TZVPPall (quadruple zeta from K on) with added diffuse functions, and with no counterpoise correction. Open shells are unrestricted, and so is a singlet where that lowers it. Each species has the spin that is lowest in ωB97M-V, which is the main method. ωB97M(2) is a double hybrid.", "CCSD(T)": "On restricted Hartree–Fock orbitals, in x2c-TZVPPall, plus MP2's change on going to x2c-QZVPPall with added diffuse functions. Hf to Hg instead have cc-pwCVTZ-PP and cc-pwCVQZ-PP, with core potentials. The valence is correlated, with any shells just under it, and the rest is frozen. It isn't extrapolated to a complete basis.", "thermal_terms": "An ideal gas at 1 bar, of rigid rotors with PBE0-D3(BJ)'s unscaled harmonic vibrations. The entropy of modes under about 100 cm⁻¹ is damped by Grimme's formula. Only one conformer counts, so entropies and free energies of floppy molecules are rough. All the methods share these terms, and the spin–orbit shift.", "charges_and_bond_orders": "Intrinsic charges and spin populations come from the DFT code's own form of intrinsic atomic orbitals, and bond orders are Wiberg–Mayer indices in similar orbitals.", "spin_orbit_coupling": "Its shift is that of self-consistent two-component PBE0, in a triple-zeta basis with spin–orbit core potentials on heavy atoms. A light degenerate radical has its first-order lowering instead, and a free F, Cl or Br atom has its hydride's shift plus that lowering (an atom's from the DFT code's built-in PBE atom)."}, "check_against_measurements": "This reaction counts as unchecked, as the check had too few cases like it. On 36 measured main-group bond enthalpies (nearly all to H, halogens or alkyls, and none of them to Ga or In), ωB97M-V is off by a mean of 10 kJ/mol (3.1%), and passes the marks that were set beforehand.", "check_of_the_search": "Of 139 random reactions that were searched again, with 2.5 times the effort and other random starts, 0 of 263 species and 2 of 32 saddles came out over 4 kJ/mol lower. The largest fall in a barrier was 41 kJ/mol (13%). The reaction enthalpies moved by a mean of 0.1 kJ/mol (0.04%). That leaves out 1 whose repeat hadn't ended.", "products_less_reactants": {"enthalpy_at_298_K_kJ_per_mol": {"ωB97M-V": 261.3, "PBE0-D3(BJ)": 247.6, "r²SCAN-D4": 237.9, "ωB97M(2)": 271.3, "CCSD(T)": 271.6}, "agreement": "The 5 values agree on its sign. They span 34 kJ/mol, or 13% of ωB97M-V's.", "its_parts_kJ_per_mol": {"ωB97M-V electronic energy": 276.4, "spin–orbit shift": -0.3, "PBE0-D3(BJ) zero-point energy": -18.8, "heating to 298 K": 3.9}, "PBE0-D3(BJ)_entropy_at_298_K_J_per_mol_K": 167, "ωB97M-V_Gibbs_energy_at_1_bar_kJ_per_mol": {"298 K": 211, "500 K": 178, "700 K": 145}, "D3(BJ)_dispersion's_part_of_PBE0's_value_kJ_per_mol": 12.6}, "the_broken_bond_in_PBE0-D3(BJ)": {"ligand": "NEt2", "distances_Å": {"In–N": 2.026}, "bond_order": 1.01, "relaxed_force_constant_N_per_m": 282, "ligand's_intrinsic_charge_e": -0.29, "ligand's_Bader_charge_e": -0.52, "electronic_energy_to_part_the_unrelaxed_fragments_kJ_per_mol": 274, "their_relaxation_afterwards_kJ_per_mol": {"the rest": -4, "the ligand": -9}}, "ceilings_on_the_rate": {"method": "A rough ceiling, as no path was searched: the equilibrium constant, times the rate at which the two products would rejoin if every collision of hard spheres 5 Å across did so, and at most kT/h. A barrier to rejoining, a change of spin or the need to line up makes the real rate lower, perhaps by powers of ten. It's the forward rate alone, in the high-pressure limit, so a small molecule at a reactor's pressure can be far slower, and a surface far faster. The rates aren't checked against measurements, and an error of 10 kJ/mol changes one 8-fold at 300 °C. The methods share their entropies, whose error can be tenfold too, and isn't in the spread.", "200 °C": {"log10_of_the_rate_per_s": {"ωB97M-V": -10.4, "PBE0-D3(BJ)": -8.8, "r²SCAN-D4": -7.8, "ωB97M(2)": -11.5, "CCSD(T)": -11.5}, "spread_across_methods_in_powers_of_ten": 3.7, "in_ωB97M-V": {"set_by": "the products' parting", "ΔH_kJ_per_mol": 260, "log10_of_the_prefactor_of_exp(−ΔH/RT)_per_s": 18.4}}, "300 °C": {"log10_of_the_rate_per_s": {"ωB97M-V": -5.4, "PBE0-D3(BJ)": -4.1, "r²SCAN-D4": -3.2, "ωB97M(2)": -6.3, "CCSD(T)": -6.3}, "spread_across_methods_in_powers_of_ten": 3.1, "in_ωB97M-V": {"set_by": "the products' parting", "ΔH_kJ_per_mol": 259, "log10_of_the_prefactor_of_exp(−ΔH/RT)_per_s": 18.3}}, "400 °C": {"log10_of_the_rate_per_s": {"ωB97M-V": -1.9, "PBE0-D3(BJ)": -0.8, "r²SCAN-D4": -0.1, "ωB97M(2)": -2.7, "CCSD(T)": -2.7}, "spread_across_methods_in_powers_of_ten": 2.6, "in_ωB97M-V": {"set_by": "the products' parting", "ΔH_kJ_per_mol": 258, "log10_of_the_prefactor_of_exp(−ΔH/RT)_per_s": 18.1}}}, "species": [{"species": "InH2(NEt2)", "name": "(diethylamido)dihydridoindium", "formula": "C4H12InN", "spin": "singlet", "starts_relaxed": {"by the learned potential": 32, "by DFT, until clearly higher": 3}, "in_PBE0-D3(BJ)": {"bonds_to_the_centre": [{"ligand": "H", "count": 1, "distances_Å": {"In–H": 1.709}, "bond_order": 0.93, "relaxed_force_constant_N_per_m": 198, "ligand's_intrinsic_charge_e": -0.17}, {"ligand": "H", "count": 1, "distances_Å": {"In–H": 1.719}, "bond_order": 0.93, "relaxed_force_constant_N_per_m": 191, "ligand's_intrinsic_charge_e": -0.17}, {"ligand": "NEt2", "count": 1, "distances_Å": {"In–N": 2.026}, "bond_order": 1.01, "relaxed_force_constant_N_per_m": 282, "ligand's_intrinsic_charge_e": -0.29}], "angles_degrees": {"H–In–H": [129], "H–In–N": [110, 121]}, "centre's_charge_e": {"intrinsic": 0.63, "Bader": 1.22}, "dipole_moment_D": 0.55, "highest_filled_level_eV": -5.97, "orbital_gap_eV": 4.77, "zero_point_energy_kJ_per_mol": 394.7, "entropy_at_298_K_J_per_mol_K": 404, "strongest_harmonic_infrared_bands_[cm⁻¹,km/mol]": [[582, 113], [1827, 166], [1852, 157], [2955, 80], [2966, 93]], "atoms_Å": "In 0.000 0.000 0.000; H -1.195 -0.808 0.917; H 0.489 -0.273 -1.625; C -0.222 1.554 2.903; C 0.950 2.091 2.114; N 1.073 1.526 0.792; C 2.121 2.141 0.005; C 3.537 1.794 0.449; H -0.130 0.478 3.073; H -1.166 1.732 2.382; H -0.278 2.042 3.877; H 0.850 3.185 2.027; H 1.866 1.924 2.699; H 2.000 3.235 0.026; H 2.001 1.840 -1.040; H 4.271 2.279 -0.198; H 3.734 2.118 1.472; H 3.698 0.714 0.399"}}, {"species": "InH2", "name": "indium dihydride", "formula": "H2In", "spin": "doublet", "⟨S²⟩_in_ωB97M-V": 0.753, "starts_relaxed": {"by the learned potential": 8, "by DFT, until clearly higher": 3}, "in_PBE0-D3(BJ)": {"bonds_to_the_centre": [{"ligand": "H", "count": 2, "distances_Å": {"In–H": 1.758}, "bond_order": 0.94, "relaxed_force_constant_N_per_m": 160, "ligand's_intrinsic_charge_e": -0.17}], "angles_degrees": {"H–In–H": [121]}, "centre's_charge_e": {"intrinsic": 0.35, "Bader": 0.72}, "centre's_intrinsic_spin_population": 0.8, "dipole_moment_D": 0.42, "highest_filled_level_eV": -5.42, "orbital_gap_eV": 2.86, "zero_point_energy_kJ_per_mol": 23.4, "entropy_at_298_K_J_per_mol_K": 234, "strongest_harmonic_infrared_bands_[cm⁻¹,km/mol]": [[605, 144], [1625, 130], [1686, 473]], "atoms_Å": "In 0.000 0.000 0.000; H 0.752 0.451 -1.524; H 0.871 -0.969 1.181"}}, {"species": "NEt2", "name": "diethylaminyl radical", "formula": "C4H10N", "smiles": "CC[N]CC", "spin": "doublet", "⟨S²⟩_in_ωB97M-V": 0.754}], "run_times": ["search over shapes, conformers and spins, with the learned potential OrbMol-v2, 3 runs (3 to 18 atoms): 9 to 137 s each on 4 vCPUs (AMD EPYC).", "PBE0-D3(BJ) relaxations and vibrations, in the DFT code (18 atoms): 242 s on 8 vCPUs (AMD EPYC).", "single points in four functionals, with PBE0's charges and bond orders, in the DFT code (18 atoms): 100 s on 8 vCPUs (AMD EPYC).", "PBE0-D3(BJ) relaxations and vibrations, in the DFT code, 2 runs (3 to 15 atoms): 48 to 54 s each on 4 vCPUs (AMD EPYC).", "single points in four functionals, with PBE0's charges and bond orders, in the DFT code, 2 runs (3 to 15 atoms): 19 to 64 s each on 4 vCPUs (AMD EPYC).", "PBE0 single points without and with spin–orbit coupling, in the DFT code, 3 runs (3 to 18 atoms): 9 to 57 s each on 4 vCPUs (AMD EPYC).", "CCSD(T) in a triple-zeta basis, and MP2 in a quadruple-zeta one, in the DFT code, 2 runs (15 to 18 atoms): 129 to 244 s each on 16 vCPUs (AMD EPYC).", "CCSD(T) in a triple-zeta basis, and MP2 in a quadruple-zeta one, in the DFT code (3 atoms): 17 s on 4 vCPUs (AMD EPYC).", "PBE0-D3(BJ) single points of the two unrelaxed fragments, in the DFT code (3 atoms): 7 s on 4 vCPUs (AMD EPYC)."]}